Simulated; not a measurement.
{"formula": "BaAlSi5O2N7", "space_group": "P1", "property": "Pockels effect", "method": {"name": "r²SCAN perturbation theory for χ⁽²⁾, the Raman tensors, the Born charges and the vibrations at Γ, in a clamped cell at 0 K and at low optical frequency", "program": "The DFT code, with our own scripts for combining those by Veithen, Gonze and Ghosez's formula", "known_error": "In our tests on ten bulk crystals with gaps over 1.5 eV in r²SCAN, a main entry was typically 16% from the measured one and 0.6 to 1.3 times it, but three or four times off against films of AlN and GaN, and other entries were rougher."}, "notes": ["r is in Voigt's notation, with x along a and y in the plane of a and b. Symmetry gives the entries that aren't listed, and all change sign in the inverted crystal.", "Each largest value is over all polarisations of the light and directions of the field. The field's sense, which isn't given, is the one that makes r positive, and its parts' signs follow that.", "A field E changes the refractive index n by −n³rE/2.", "The electrons' and the ions' parts are given for the six largest entries only.", "The remaining notes are on the crystal's structure and ground state.", "The gap in r²SCAN is typically 20 to 30% too narrow, by our tests."], "values": {"largest_r_pm_per_V": 3.49, "largest_n3r_pm_per_V": 25.1, "largest_n3r_over_the_permittivity_along_the_field_pm_per_V": 2.0, "of_the_largest_r": {"light_polarised": "at θ = 90° from z and φ = 83° from x", "field": "at θ = 83° from z and φ = 87° from x", "electrons_part_pm_per_V": 0.53, "ions_part_pm_per_V": 2.97, "clamped_permittivity_along_the_field": 12.9, "vibrations_that_give_most": [{"frequency_cm-1": 72, "part_pm_per_V": 1.56, "kinetic_energy": "68% on Ba, 14% on Si and 13% on N"}, {"frequency_cm-1": 58, "part_pm_per_V": 0.71, "kinetic_energy": "67% on Ba, 15% on Si and 13% on N"}, {"frequency_cm-1": 83, "part_pm_per_V": 0.67, "kinetic_energy": "66% on Ba, 14% on Si and 13% on N"}]}, "of_the_largest_n3r_over_the_permittivity": {"light_polarised": "at θ = 89° from z and φ = 87° from x", "field": "along b", "refractive_index": 1.929, "r_pm_per_V": 3.32, "electrons_part_pm_per_V": 0.52, "ions_part_pm_per_V": 2.8, "clamped_permittivity_along_the_field": 11.9, "vibrations_that_give_most": [{"frequency_cm-1": 72, "part_pm_per_V": 1.33, "kinetic_energy": "68% on Ba, 14% on Si and 13% on N"}, {"frequency_cm-1": 83, "part_pm_per_V": 1.04, "kinetic_energy": "66% on Ba, 14% on Si and 13% on N"}]}, "r_pm_per_V": {"r22": 3.4, "r33": -2.33, "r12": -1.66, "r11": 1.62, "r13": 1.55, "r61": -1.16, "r51": 1.13, "r62": 0.6, "r21": 0.4, "r41": 0.39, "r53": 0.38, "r23": 0.32, "r63": 0.29, "r52": 0.26, "r31": 0.23, "r32": -0.12, "r43": -0.09, "r42": -0.02}, "electrons_parts_pm_per_V": {"r22": 0.46, "r33": -0.28, "r12": -0.45, "r11": -0.29, "r13": 0.41, "r61": -0.45}, "ions_parts_pm_per_V": {"r22": 2.94, "r33": -2.04, "r12": -1.21, "r11": 1.91, "r13": 1.14, "r61": -0.7}, "refractive_indices_for_light_polarised": {"at θ = 44° from z and φ = 86° from x": 1.921, "at θ = 51° from z and φ = −63° from x": 1.935, "at θ = 74° from z and φ = −167° from x": 1.959}}, "structure": {"cell": {"a": 4.897, "b": 6.78, "c": 6.821, "alpha": 74.51, "beta": 69.67, "gamma": 69.05}, "sites": [["Ba", "1a", 0, 0, 0], ["Al", "1a", 0.6222, 0.5063, 0.1564], ["Si", "1a", 0.1222, 0.3089, 0.3432], ["Si", "1a", 0.2879, 0.8325, 0.4861], ["Si", "1a", 0.3041, 0.4394, 0.8636], ["Si", "1a", 0.6166, 0.1175, 0.5443], ["Si", "1a", 0.792, 0.632, 0.6676], ["O", "1a", 0.4166, 0.7503, 0.2563], ["O", "1a", 0.8739, 0.4753, 0.4996], ["N", "1a", 0.0155, 0.0753, 0.4591], ["N", "1a", 0.0393, 0.4202, 0.1075], ["N", "1a", 0.115, 0.6594, 0.6928], ["N", "1a", 0.4388, 0.1998, 0.7807], ["N", "1a", 0.4883, 0.2759, 0.3293], ["N", "1a", 0.5721, 0.5298, 0.8965], ["N", "1a", 0.5716, 0.8688, 0.5577]], "relaxed_in": "r²SCAN", "starting_structure": "a calculated one from the Materials Project"}, "ground_state": {"method": "r²SCAN", "program": "dft", "energy_above_hull_meV_per_atom": 0, "magnetic_order": "none"}, "notes_on_the_results": {"notes": ["The electrons' response keeps r²SCAN's own gap, which is about 4.6 eV on its k-mesh, though a mesh can miss the band edges. The cell is clamped, as above its acoustic resonances, so the part that a piezoelectric strain adds is left out.", "The product n³r is largest for about the same light and field as r."]}, "run_times": {"this_property": ["r²SCAN DFPT Raman tensors and χ⁽²⁾ with their ground state (16 atoms, 36 k-points, further k-points of its own for the field's response): 93 s on 16 vCPUs (Intel Xeon).", "r²SCAN DFPT Γ-point phonons, permittivity and Born charges with their ground state (16 atoms, 60 k-points, further k-points of its own for the field's response): 38 s on 16 vCPUs (AMD EPYC).", "Together these used 35 vCPU-minutes."]}}